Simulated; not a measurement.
{"formula": "Ba3As4", "space_group": "Fdd2", "property": "refractive index and optical absorption", "method": {"name": "r²SCAN+rVV10 by independent particles, moved to HSE06's gap, without excitons, local fields, phonons or spin–orbit coupling", "program": "dft", "known_error": "In our tests on 54 crystals with direct gaps over 1.2 eV, it missed the refractive index measured below the gap by 3% on average, while Abbe numbers were about a quarter too high, and absorption near the edge was often only half the measured."}, "notes": ["Local fields, which are strong in a molecule or a molecular ion, would lower the index most along its bonds, and can halve the birefringence.", "The onsets share the error of HSE06's gap. In our tests on 150 semiconductors to which it gave 1 to 4 eV, HSE06 missed the measured gap by 0.3 eV on average, and was up to about 1 eV too narrow in ionic ones."], "caution": "The crystal's structure or ground state is in some doubt; see the notes after the results.", "structure": {"cell": {"a": 15.421, "b": 18.823, "c": 6.309}, "sites": [["Ba", "8a", 0, 0, 0], ["Ba", "16b", -0.001, 0.1675, 0.4907], ["As", "16b", 0.083, 0.0002, 0.4967], ["As", "16b", 0.0901, 0.3288, 0.498]], "relaxed_in": "r²SCAN+rVV10", "starting_structure": "a calculated one, made by putting other elements into a structure from the Materials Project or the Crystallography Open Database and relaxing it with the learned potential PET-OMat"}, "values": {"refractive_index_at_long_wavelengths": 3.07, "electronic_permittivity": 9.41, "refractive_index_at_589_nm": 3.86, "refractive_index_at_589_nm_by_polarisation": {"along a": 4.88, "along b": 3.27, "along c": 3.2}, "birefringence_at_long_wavelengths": 0.451, "birefringence_at_589_nm": 1.685, "abbe_number": null, "onset_of_direct_absorption_at_1_per_μm_eV": 1.32, "onset_above_band_gap_eV": 0.31, "onset_of_direct_absorption_at_10_per_μm_eV": 1.86, "direct_absorption_at_589_nm_per_μm": 22, "efficiency_of_an_ideal_solar_cell_0.5_μm_thick_by_direct_absorption_percent": 24.5}, "ground_state": {"method": "r²SCAN+rVV10", "program": "dft", "energy_above_hull_meV_per_atom": 0, "magnetic_order": "none"}, "notes_on_the_results": {"notes": ["Every transition is moved up by 0.39 eV, which makes the least direct gap 1.01 eV, as in HSE06. That is also its band gap.", "The transition across r²SCAN+rVV10's least direct gap, at Γ, is forbidden or nearly so: its Kane energy 2|p|²/m is under 0.01 eV. The first transition at that point whose mean Kane energy is 1 eV or more lies 1.53 eV higher.", "Direct absorption that is under 1 per μm, but can still matter in a thick piece, begins at the least direct gap of 1.01 eV.", "Some polarisation reaches 1 per μm at 1.29 eV, and at 1.37 eV all of them do, a spread of 0.08 eV. By axis, it is first reached at 1.29 eV along a, 1.33 eV along b and 1.37 eV along c.", "Up to 8 eV, the mean ε₂, smoothed, has peaks of 8.6 at 2.3 eV and 9.8 at 4.9 eV.", "Light of 589 nm lies above the direct gap, so the index there is the real part of a complex one, which we haven't tested and which can change fast with the wavelength. The mean index doesn't rise from 656 nm to 486, where it is 3.68 and 3.09, so it has no Abbe number.", "Sunlight (AM1.5G) offers 47.5 mA/cm² above the band gap of 1.01 eV, of which a film 500 nm thick on a mirror, with no reflection at its front, absorbs 37.2. With only the radiative loss of a perfect absorber with that gap, a film's efficiency would be 24.5%.", "The remaining notes are on the crystal's structure and ground state.", "At its size, the gap in r²SCAN+rVV10 is typically 20 to 40% too narrow, by our tests, and can be under half the real one."]}, "run_times": {"this_property": ["HSE06 single point with band energies (14 atoms, 45 k-points, bands at 6 k-points): 61 s on 32 vCPUs (AMD EPYC).", "r²SCAN+rVV10 single point with independent-particle optics, 2 runs (14 atoms, 81 k-points): 89 s (1 k-point for the optics, 54 empty bands) and 28 min (109 empty bands) on 4 vCPUs (AMD EPYC).", "Together these used 2.5 vCPU-hours."]}}